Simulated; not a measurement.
{"formula": "Mg3Pd2In2", "space_group": "R-3m", "property": "plasma frequency and Fermi velocity", "method": {"name": "r²SCAN", "program": "The DFT code and BoltzTraP2 26.3.1", "known_error": "In our tests on 28 metals, its plasma frequencies missed the measured ones by 13% in the median and were mostly too high, most of all in the magnets Fe and FeSn, at 1.7 and 2.6 times the measured."}, "notes": ["BoltzTraP2 interpolated the bands from 168 irreducible k-points. The sums over the Fermi surface are at 300 K, without spin–orbit coupling. The plasma frequency is Drude's, unscreened. All electrons are taken to have one mean free path λ, which isn't calculated. Correlations that make electrons heavier are left out."], "values": {"plasma_frequency_eV": 6.28, "rms_fermi_velocity_1e5_m_per_s": 10.6, "resistivity_times_mean_free_path_1e-16_ohm_m2": 13.8, "lowest_plasma_frequency_eV": 3.54, "highest_plasma_frequency_eV": 7.27, "resistivity_times_mean_free_path_along_best_axis_1e-16_ohm_m2": 10.6, "resistivity_times_mean_free_path_along_worst_axis_1e-16_ohm_m2": 35.3}, "structure": {"cell": {"a": 4.658, "c": 21.425}, "sites": [["Mg", "3a", 0, 0, 0], ["Mg", "6c", 0, 0, 0.1361], ["Pd", "6c", 0, 0, 0.2623], ["In", "6c", 0, 0, 0.4013]], "relaxed_in": "r²SCAN", "starting_structure": "a calculated one from the Alexandria database"}, "ground_state": {"method": "r²SCAN", "program": "dft", "energy_above_hull_meV_per_atom": 0, "magnetic_order": "none"}, "notes_on_the_results": {"notes": ["The plasma frequency is 7.27 eV in the ab plane and 3.54 along c, with a root mean square of 6.28. On their own k-mesh, these sums have 0.26 states per eV and atom at the Fermi level.", "The resistivity times λ is 10.6 × 10⁻¹⁶ Ω m² in the ab plane and 35.3 along c, with a harmonic mean of 13.8."]}, "run_times": {"this_property": ["r²SCAN single point with band energies, 2 runs (7 atoms, 392 k-points): 15 s (bands at 72 k-points) and 19 s (bands at 168 k-points) on 4 vCPUs (AMD EPYC).", "r²SCAN single point with band energies (7 atoms, 392 k-points, bands at 320 k-points): 10 s on 16 vCPUs (AMD EPYC).", "BoltzTraP2, band interpolation and Boltzmann transport, 2 runs (7 atoms, 5 bands): 9 s (72 irreducible k-points) and 9 s (168 irreducible k-points) on 4 vCPUs (AMD EPYC).", "Together these used 6.1 vCPU-minutes."]}}